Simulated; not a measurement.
{"formula": "Li2CrVS4", "space_group": "C2/m", "property": "relaxed structure and formation energy", "method": {"name": "r²SCAN", "program": "dft", "known_error": "On compounds other than oxides and halides in our tests, it missed measured formation enthalpies by 0.06 eV per atom and volumes by 1.6% on average. Its competing phases and elements may have used any of our builds. Put on one zero, their energies agreed within 0.13 meV per atom in nine of ten, but about one magnetic run in fifty ended in another state."}, "notes": ["A learned potential took the relaxation's first steps, and DFT finished it. No distortion of lower symmetry was looked for, except any that an order of spins or orbitals brings, so the crystal may be unstable against one.", "The hull is built from a list of measured and predicted phases of these elements, in the same method. Most of those were relaxed by a learned potential and then loosely by DFT, which in a few left the potential's cell as it was.", "In our tests the cohesive energies of 22 transition metals missed by 0.4 eV per atom on average, and a compound carries its elements' errors in proportion.", "A label such as S1 counts that element's sites, in the structure's order.", "Our list of phases has no other structure of this formula, so none was compared.", "The relaxed crystal is itself among the listed phases, one from the Materials Project.", "Its gap is called direct or indirect in the zone of the magnetic cell, which is 4 times as large as the crystal's primitive cell and folds its bands.", "r²SCAN can choose the wrong magnetic order, or give one to a crystal that really has none."], "caution": "Some of these results are doubtful; see the notes after them.", "values": {"formation_energy_eV_per_atom": -1.33, "energy_above_hull_meV_per_atom": 3, "cohesive_energy_eV_per_atom": 4.22, "band_gap_eV": 0.36, "gap_is_direct": false, "least_direct_gap_eV": 0.44, "density_g_per_cm3": 3.22, "volume_Å3_per_atom": 15.78, "magnetic_order": "antiferromagnetic", "kind_of_order_is_decided_in_this_method": true, "net_moment_μB_per_formula_unit": 0.0, "dimensions_of_bonding": 3, "is_polar": false, "nearest_neighbours_Å": {"Cr–S": 2.42, "V–S": 2.43, "Li–S": 2.58}, "neighbours": {"Li": "6 S (2 at 2.58, 3 at 2.60 and 1 at 2.61 Å) [LiS₆ octahedron, angles 83 to 97°]", "Cr": "6 S (4 at 2.42 and 2 at 2.43 Å) [CrS₆ octahedron]", "V": "6 S (4 at 2.43 and 2 at 2.45 Å) [VS₆ octahedron]", "S1": "1 Cr at 2.43 Å, 2 V at 2.43 Å and 3 Li at 2.60 Å", "S2": "2 Cr at 2.42 Å, 1 V at 2.45 Å and 3 Li (2 at 2.58 and 1 at 2.61 Å)"}, "shortest_distances_of_other_pairs_Å": {"Li–Cr": 3.03, "Li–V": 3.03, "Li–Li": 3.45, "Cr–Cr": 3.45, "V–V": 3.45, "Cr–V": 3.48}, "lowest_mixture_of_other_formulas": [{"formula": "LiCrS2", "space_group": "P-3m1", "share_of_atoms": 0.5, "formation_energy_eV_per_atom": -1.299, "structure_is_from": "the Materials Project"}, {"formula": "LiVS2", "space_group": "P-3m1", "share_of_atoms": 0.5, "formation_energy_eV_per_atom": -1.368, "structure_is_from": "the Materials Project"}], "energy_above_that_mixture_meV_per_atom": 3}, "structure": {"cell": {"a": 13.546, "b": 3.449, "c": 6.04, "beta": 116.56}, "sites": [["Li", "4i", 0.25, 0, 0.2507], ["Cr", "2a", 0, 0, 0], ["V", "2d", 0, 0.5, 0.5], ["S", "4i", 0.1135, 0, 0.7827], ["S", "4i", 0.3863, 0, 0.7224]], "relaxed_in": "r²SCAN", "before_relaxation": {"source": "a calculated one from the Materials Project", "space_group": "C2/m", "cell": {"a": 13.399, "b": 3.465, "c": 6.142, "beta": 116.95}, "sites": [["Li", "4i", 0.2499, 0, 0.2505], ["Cr", "2a", 0, 0, 0], ["V", "2d", 0, 0.5, 0.5], ["S", "4i", 0.1127, 0, 0.7828], ["S", "4i", 0.388, 0, 0.7234]]}}, "notes_on_the_results": {"notes": ["Through its 6 S, Li shares faces with 1 Cr and 1 V, edges with 6 Li, and corners with 6 Cr and 6 V. Through its 6 S, Cr shares faces with 2 Li, edges with 2 Cr and 4 V, and corners with 12 Li. Through its 6 S, V shares faces with 2 Li, edges with 4 Cr and 2 V, and corners with 12 Li.", "The formation energy is relative to bcc Li, antiferromagnetic bcc Cr, bcc V and orthorhombic S₈.", "In its magnetic order, a distortion shifts atoms by up to 0.06 Å, which is averaged out in the structure that is given. Before that averaging, V has 6 S (2 at 2.41, 2 at 2.45 and 2 at 2.46 Å).", "Without a U, the gap in r²SCAN of a compound with moments on an open d shell can be several times too narrow."]}, "run_times": {"relaxation_and_ground_state": ["r²SCAN single point, 2 runs (8 atoms): 13 s (384 k-points, light settings) and 16 s (80 k-points, spin-polarised) on 4 vCPUs (Intel Xeon).", "r²SCAN single point, 20 runs (spin-polarised): from 5 s (8 atoms, 384 k-points, light settings) to 82 s (32 atoms, 120 k-points) on 16 vCPUs, summing to 6.9 min.", "r²SCAN relaxation, 3 runs (spin-polarised): from 15 s (8 atoms, 288 k-points, 5 steps) to 55 s (32 atoms, 48 k-points, 16 steps) on 16 vCPUs, summing to 89 s.", "r²SCAN single point with band energies, 3 runs (32 atoms, 120 k-points, spin-polarised): from 85 s (bands at 59 k-points) to 2.5 min (bands at 133 k-points) on 16 vCPUs (Intel Xeon), summing to 5.5 min.", "Together these used 3.7 vCPU-hours."]}}